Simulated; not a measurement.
{"formula": "Yb4AmO(BO3)3", "space_group": "Cm", "property": "band gap", "method": {"name": "HSE06, without phonons or spin–orbit coupling", "program": "dft", "known_error": "In our tests HSE06 left no gap in two magnets that are measured to have one of about 1 eV or more."}, "notes": ["The calculation keeps the crystal's symmetry, so it could miss a gap that needs orbitals or charges to order, or atoms to pair.", "The remaining notes are on the crystal's structure and ground state.", "Nearly all the compounds of Am from which the hull is built are copies of like elements' compounds, so a missing competing phase is likelier than usual.", "r²SCAN binds trivalent Yb too weakly, by about 0.6 eV for each Yb atom beyond its usual error, and divalent YbCl₂ by 0.4, in our tests against measurement.", "A partly filled 5f shell has several states in r²SCAN, and a calculation can end in one that is up to 0.1 eV per atom above the lowest, with another gap and another ranking of the magnetic orders. In our tests against measurement, r²SCAN bound trivalent americium too weakly, by about 0.8 eV for each Am atom, and tetravalent by 0.4. So it can make americium divalent where it really isn't.", "The ground state's moments on americium are the spins alone, without the orbital moments that spin–orbit coupling brings. In trivalent americium, the usual kind, the orbital moment cancels the spin, so americium may really have no moment.", "r²SCAN can give a metal moments that are too large, or that the real one lacks, and can choose the wrong order."], "caution": "The crystal's structure or ground state is in some doubt; see the notes after the results.", "values": {"band_gap_eV": 0.0}, "structure": {"cell": {"a": 8.288, "b": 15.999, "c": 3.576, "beta": 100.39}, "sites": [["Yb", "4b", 0, 0.1154, 0], ["Yb", "4b", 0.1136, 0.3304, 0.3395], ["Am", "2a", 0.3423, 0, 0.6652], ["B", "2a", 0.744, 0, 0.383], ["B", "4b", 0.2925, 0.203, 0.7509], ["O", "2a", 0.1529, 0, 0.0831], ["O", "2a", 0.5762, 0, 0.2941], ["O", "4b", 0.1419, 0.1785, 0.5439], ["O", "4b", 0.3287, 0.4251, 0.4286], ["O", "4b", 0.2977, 0.2789, 0.9344], ["O", "4b", 0.4308, 0.154, 0.765]], "relaxed_in": "r²SCAN", "starting_structure": "a guess, made by putting other elements into another crystal's structure, with its cell estimated from like compounds, by learned potentials and a fit to DFT's volumes"}, "ground_state": {"method": "r²SCAN", "program": "dft", "energy_above_hull_meV_per_atom": 6, "band_gap_eV": 0.0, "band_gap_with_spin_orbit_eV": 0.0, "magnetic_order": "ferrimagnetic"}, "notes_on_the_results": {"notes": ["It isn't counted as a half-metal in HSE06: the majority spin has a gap of 0.91 eV, but the Fermi level lies at or beyond its lower edge.", "The remaining notes are on the crystal's structure and ground state.", "r²SCAN puts ytterbium's filled 4f states too high, which often closes a gap, and then makes its magnetic order unreliable. In that functional the crystal's electrons nearly fill whole bands, so the real one may well be a semiconductor. r²SCAN puts the filled 5f levels of americium too high and the empty ones too low, which can close a gap, and then makes its magnetic order unreliable. Such salts are usually insulators, so the real crystal may well have a gap.", "Spin–orbit coupling takes the ground state's density of states at the Fermi level from 0.90 to 1.52 per eV per atom. So large a change may come from a sharp peak, and is then unreliable."]}, "run_times": {"this_property": ["HSE06 single point with band energies (36 atoms, 48 k-points, bands at 7 k-points, spin-polarised): 6.8 h on 32 vCPUs (Intel Xeon).", "PBEsol+U single point, 3 runs (36 atoms, 8 k-points, spin-polarised): 4.2 to 4.4 min each on 4 vCPUs (Intel Xeon), summing to 13 min.", "PBEsol+U search for the lowest filling of the orbitals (36 atoms, 8 k-points, spin-polarised, light settings): 2.6 min on 4 vCPUs (Intel Xeon).", "HSE06 single point with band energies, with its SCF unconverged, 2 runs (36 atoms, 48 k-points, bands at 7 k-points, spin-polarised): 8.8 to 13 min each on 32 vCPUs (Intel Xeon).", "Together these used 231 vCPU-hours."]}}